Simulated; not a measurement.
{"formula": "ScNbSi2", "space_group": "P2/c", "property": "relaxed structure and formation energy", "method": {"name": "r²SCAN", "program": "dft", "known_error": "On alloys and other crystals with few anions or none in our tests, it missed measured formation enthalpies by 0.05 eV per atom and volumes by 1.5% on average. Its competing phases and elements may have used any of our builds. Put on one zero, their energies agreed within 0.13 meV per atom in nine of ten, but about one magnetic run in fifty ended in another state."}, "notes": ["A learned potential took the relaxation's first steps, and DFT finished it. No distortion of lower symmetry was looked for, except any that an order of spins or orbitals brings, so the crystal may be unstable against one.", "The hull is built from a list of measured and predicted phases of these elements, in the same method. Most of those were relaxed by a learned potential and then loosely by DFT, which in a few left the potential's cell as it was.", "In our tests the cohesive energies of 22 transition metals missed by 0.4 eV per atom on average, and a compound carries its elements' errors in proportion.", "The states at the Fermi level are averaged over about 0.1 eV.", "A label such as Si1 counts that element's sites, in the structure's order.", "The formation energy is relative to hcp Sc (ferromagnetic in r²SCAN, unlike the real metal; the moments lower that metal by about 40 meV per Sc atom), bcc Nb and diamond Si.", "Our list of phases has no other structure of this formula, so none was compared."], "structure": {"cell": {"a": 5.193, "b": 5.201, "c": 10.028, "beta": 105.22}, "sites": [["Sc", "4g", 0.1995, 0.1252, 0.146], ["Nb", "4g", 0.3003, 0.3709, 0.8583], ["Si", "4g", 0.1679, 0.3757, 0.583], ["Si", "4g", 0.3365, 0.1312, 0.4241]], "relaxed_in": "r²SCAN", "before_relaxation": {"source": "a calculated one from the Alexandria database", "space_group": "P2/c", "cell": {"a": 5.204, "b": 5.213, "c": 10.058, "beta": 105.15}, "sites": [["Sc", "4g", 0.1997, 0.1258, 0.1463], ["Nb", "4g", 0.3004, 0.3711, 0.858], ["Si", "4g", 0.1674, 0.3749, 0.5834], ["Si", "4g", 0.3359, 0.1306, 0.4233]]}}, "values": {"formation_energy_eV_per_atom": -0.739, "energy_above_hull_meV_per_atom": 68, "cohesive_energy_eV_per_atom": 5.69, "band_gap_eV": 0.0, "states_at_fermi_level_per_eV_per_atom": 0.38, "unenhanced_sommerfeld_coefficient_mJ_per_K2_per_mol_of_atoms": 0.9, "density_g_per_cm3": 4.93, "volume_Å3_per_atom": 16.33, "magnetic_order": "none", "dimensions_of_bonding": 3, "is_polar": false, "nearest_neighbours_Å": {"Si–Si": 2.38, "Nb–Si": 2.65, "Sc–Si": 2.67}, "neighbours": {"Sc": "7 Si at 2.67 to 2.88 Å, 3 Sc (1 at 3.27, 1 at 3.30 and 1 at 3.37 Å) and 3 Nb (1 at 3.30, 1 at 3.32 and 1 at 3.33 Å)", "Nb": "7 Si at 2.65 to 2.85 Å, 3 Sc (1 at 3.30, 1 at 3.32 and 1 at 3.33 Å) and 3 Nb (1 at 3.30, 1 at 3.33 and 1 at 3.37 Å)", "Si1": "2 Si at 2.38 and 2.44 Å, 4 Nb at 2.65 to 2.85 Å and 3 Sc (1 at 2.67, 1 at 2.68 and 1 at 2.88 Å)", "Si2": "2 Si at 2.38 and 2.39 Å (102° apart), 3 Nb (1 at 2.67, 1 at 2.69 and 1 at 2.78 Å) and 4 Sc (1 at 2.68, 2 at 2.69 and 1 at 2.84 Å)"}, "lowest_mixture_of_other_formulas": [{"formula": "Sc2Nb3Si4", "space_group": "P2_1/c", "share_of_atoms": 0.562, "formation_energy_eV_per_atom": -0.87, "structure_is_from": "Alexandria"}, {"formula": "ScSi", "space_group": "Cmcm", "share_of_atoms": 0.25, "formation_energy_eV_per_atom": -0.87, "structure_is_from": "the Materials Project"}, {"formula": "NbSi2", "space_group": "P6_422", "share_of_atoms": 0.188, "formation_energy_eV_per_atom": -0.535, "structure_is_from": "the Materials Project"}], "energy_above_that_mixture_meV_per_atom": 68}, "notes_on_the_results": {"notes": ["No lower state came from starting with parallel or opposed spins."]}, "run_times": {"relaxation_and_ground_state": ["The learned potential PET-MAD, first guess at the structure, which DFT may not use (16 atoms): 15 s on 4 vCPUs (AMD EPYC).", "r²SCAN single point (16 atoms, 36 k-points, spin-polarised): 16 s on 4 vCPUs (AMD EPYC).", "r²SCAN single point, 11 runs: from 6 s (16 atoms, 140 k-points, light settings) to 25 s (32 atoms, 72 k-points, spin-polarised, light settings) on 16 vCPUs (AMD EPYC), summing to 2.4 min.", "r²SCAN relaxation (16 atoms, 144 k-points, 6 steps): 19 s on 16 vCPUs (AMD EPYC).", "r²SCAN single point with band energies (16 atoms, 196 k-points, bands at 263 k-points): 25 s on 16 vCPUs (AMD EPYC).", "Together these used 53 vCPU-minutes."]}}